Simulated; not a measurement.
{"formula": "BiWO2", "space_group": "R-3m", "property": "vacancy", "of": {"defect": "O vacancy", "charge": 0}, "method": {"name": "r²SCAN+U (U = 3 eV on W) supercell, relaxed in a fixed cell", "program": "dft", "known_error": ""}, "notes": ["It is in an antiferromagnetic supercell of 64 atoms that repeats every 9.7 Å.", "The crystal is a metal, so the vacancy's electrons weren't started on chosen atoms, where a U might hold them.", "With a U, the energy of elemental O has a shift that is fitted to measured formation enthalpies.", "In the compound the chemical potential of O is at most its element's, and wherever it is lower, the vacancy costs less by as much.", "The values leave out spin–orbit coupling.", "The remaining notes are on the crystal's structure and ground state.", "The magnetic orders were compared without spin–orbit coupling, which is strong on W, and can change which is lowest.", "r²SCAN+U can choose the wrong magnetic order, or give one to a crystal that really has none."], "caution": "The crystal's structure or ground state is in some doubt; see the notes after the results.", "values": {"formation_energy_with_its_atom_put_in_its_element_eV": 3.89, "the_same_with_no_atom_moved_eV": 4.79, "element_as": "O₂'s fitted energy", "change_of_net_moment_muB": 0.3}, "structure": {"cell": {"a": 3.384, "c": 19.896}, "sites": [["Bi", "3a", 0, 0, 0], ["W", "3b", 0, 0, 0.5], ["O", "6c", 0, 0, 0.1203]], "relaxed_in": "r²SCAN+U (U = 3 eV on W)", "starting_structure": "a calculated one from the Alexandria database"}, "ground_state": {"method": "r²SCAN+U", "program": "dft", "energy_above_hull_meV_per_atom": 305, "magnetic_order": "antiferromagnetic", "kind_of_order_is_decided_in_this_method": false}, "notes_on_the_results": {"notes": ["A magnetic order or a slight distortion makes its O atoms unlike, and this is the cheapest that was calculated. The energy with no atom moved is rough, since it adds the gain by relaxing as found on the relaxation's coarser k-points.", "Relaxing moves the nearest atoms: 3 W by 0.07 Å inwards; 1 Bi by 0.78 Å inwards. The distances that shorten by 0.4 Å or more, to under 3.6 Å, are 3 Bi–W from 3.86 to 3.12 Å.", "The final run's finer k-points raised the vacancy's energy by 0.08 eV, which is included. The vacancy is set against the supercell relaxed without it, which lies 0.04 eV above the undistorted crystal. A learned potential (PET-OMat) gave DFT its first guesses, and found no other low minimum by pushing the atoms around this vacancy. From the undistorted crystal, DFT reached the same energy. Also relaxed: another O, 0.12 eV higher (its largest move is Bi's 0.84 Å and its shortest new contact is Bi–W at 3.08 Å).", "The remaining notes are on the crystal's structure and ground state.", "The magnetic order is undecided, since the lowest states are too close to rank with confidence.", "In its magnetic order, a distortion strains the crystal by up to 0.5% and shifts atoms by up to 0.02 Å, which is averaged out in the structure that is given.", "A U works against bonds between atoms of Mo or W, and favours moments in their place. In this crystal, atoms of Mo or W have moments, and their polyhedra share edges or faces. Not all such neighbours really bond. But if these do, their moments, their couplings and the gap may be false, and a form with shorter bonds may be more stable. An oxide may also seem much more stable than it is: of 36 with such moments, the U lowered the energy above the hull in 28, and by over 100 meV per atom in 11.", "The crystal comes out as a metal with its U, which suits insulators: a U favours moments, and an order of charges or orbitals that would open a gap can be missed.", "Spin–orbit coupling takes the ground state's density of states at the Fermi level from 0.13 to 0.17 per eV per atom."]}, "run_times": {"this_property": ["The learned potential PET-OMat, relaxations of a supercell with a vacancy (63 atoms, 2 defect positions): 57 s on 16 vCPUs (AMD EPYC).", "r²SCAN+U relaxation in a fixed cell, 5 runs (18 k-points, spin-polarised): from 2.4 min (64 atoms, 5 steps) to 3.9 min (63 atoms, 9 steps) on 16 vCPUs (Intel Xeon), summing to 17 min.", "r²SCAN+U single point, 7 runs (spin-polarised): from 11 s (16 atoms, 72 k-points) to 11 min (63 atoms, 147 k-points) on 16 vCPUs (Intel Xeon), summing to 34 min.", "Together these used 14 vCPU-hours.", "Its runs, timed or not, include those on the perfect crystal, but not any shared ones behind its element's energy."]}}